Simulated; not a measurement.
{"fragment": "BH2", "formula": "BH2", "covered_by": "acac*, 4 in the cell, or 2.3 a nm²", "abbreviations": {"acac": "acetylacetonate, C5H7O2"}, "face": "Mo(110)", "about": "Part of a network of reactions for the thermal atomic layer deposition of Mo on itself. The slab was cut from the crystal at rev-vdW-DF2's lattice (a = 3.149 Å), and is 6.7 Å thick, with its lowest 50% of atoms held. In rev-vdW-DF2's tests of this slab with Cl, CO and an adatom, a finer k-mesh than the energies' moved an energy of adsorption by up to 0.03 eV (1.5%), a wider cell (where the site was the same) by 0.02 eV (0.8%), and more held layers by 0.02 eV (0.9%), where the percentages are of those energies' mean size. ", "method": "Plane-wave PAW DFT in our DFT code. rev-vdW-DF2 made the structures and vibrations, from starts that learned potentials proposed, and r²SCAN+rVV10, optB88-vdW and RPBE are single points on those structures. optB88-vdW is close kin to rev-vdW-DF2, so their agreement shows little. RPBE has no dispersion, so it binds large fragments too weakly, to the slab and to each other. A star marks what is adsorbed. Energies are electronic, with no zero-point energy unless they say so. PET-MAD ran with D3 dispersion. The slab is Mo100, with its lowest 50 atoms held, in a cell of 1.75 nm² by 25 Å, with a dipole correction. Its k-mesh is 2×2 shifted for structures and 3×3 for energies, which are extrapolated from a Gaussian smearing of 0.2 eV. Each energy had a search for lower electronic states. rev-vdW-DF2's also tested for a magnet, and the other methods have spin only where it found one. In a bond or a structure the slab's atoms are marked (s) and the layer's (l), and z is from the slab's highest atom under the layer alone. Atoms count as bonded within 1.22 times the sum of their covalent radii plus 0.1 Å, and hollows of different stacking aren't told apart. Wavenumbers are with the slab held still, so by the reduced mass the stretch of a bond to one of its atoms is too low, by up to about half where that atom is much the lighter. The layer is held still too, so the stretch of a heavy atom's bond to one of its light atoms can be several times too low. The layer's copies are spectators, and whatever the equation names is added to them. Every structure has that same count, which stay whole on the slab but are arranged anew, and its energy is taken against the layer alone, as its own search arranged it, which needn't be the lowest way. What is added can squeeze the spectators into the rest of a small cell, which can cost more than on a wide face at this coverage. Only a metal atom that is added, bare or in a complex, may bond to spectators, and not if one of its ligands is their like. Any other bond to one counts as another species, and so as another step. Whether such a layer would form, or last at a process's temperature, isn't tested here.", "the_layer_alone_in_rev-vdW-DF2": {"copies_by_their_bonds": {"C to 1 Mo (×2); C to 2 Mo; O to 2 Mo (×2)": 3, "C to 2 Mo (×3); O to 2 Mo; O to 3 Mo": 1}}, "known_errors": ["Against 9 binding energies of H, O and small molecules on Ru, Rh and Ir, derived from measurements, the mean absolute error was 0.33 eV (29% of the mean size) in rev-vdW-DF2, 0.49 (43%) in r²SCAN+rVV10, 0.33 (29%) in optB88-vdW and 0.29 (25%) in RPBE. In rev-vdW-DF2, all of them were too strong. RPBE's error is mostly that of NH₃ and two alkanes, which it binds too weakly or not at all. In rev-vdW-DF2, 7 differences between them of over 0.2 eV (0.61 on average) were 25% off, and 100% had the right sign. So rev-vdW-DF2 missed our pass mark (0.2 eV and 25%, with differences under 50% off and 85% right in sign). Trends between faces are barely tested. No measured case had a halogen, a precursor or a large ligand, or was on Mo or a compound.", "That check is of clean faces. Among spectators only two values were checked, water's binding among O on Ru and CO's barrier to burning among O on Rh (with 0.44 of a layer, against the measured 0.5), and the mean absolute error was 0.18 eV (20% of the mean size) in rev-vdW-DF2, 0.33 (37%) in r²SCAN+rVV10, 0.18 (21%) in optB88-vdW and 0.27 (30%) in RPBE. These are too few for a pass.", "A lower arrangement may exist. A fragment that is no step's reactant has seldom had such a start.", "Of 161 random states and tops on covered faces, a search twice as long from another seed found one lower by over 0.1 eV for 29 (18%), by 1.12 eV at most, and only a higher one for 25. It found one for 1 of the 2 that had none.", "In 14 random cases with no spin in the narrower cells, VASP's r²SCAN+rVV10 gave the saddles' heights over their two ends within 0.008 eV of this program's on average (1.0% of their mean size), and 0.04 eV at worst."], "search": "The learned potential PET-MAD relaxed 69 starts, and then 32 changes to the lowest. Some were set aside, as a spectator broke up (13 starts); it bonded to a spectator (2 starts). Another learned potential relaxed the lowest again. DFT relaxed 4 of the proposed structures.", "reaction": "BH3(g) → BH2* + 0.5 H2(g)", "its_energy_eV": {"covered": {"rev-vdW-DF2": -2.28, "r²SCAN+rVV10": -2.54, "optB88-vdW": -2.02, "RPBE": -1.66, "range": "0.88 eV, 41% of their mean size (0.52 eV without RPBE)", "signs": "agree"}, "clean": {"rev-vdW-DF2": -2.46, "r²SCAN+rVV10": -2.66, "optB88-vdW": -2.31, "RPBE": -2.05}}, "rise_from_the_clean_face_eV": {"rev-vdW-DF2": 0.18, "r²SCAN+rVV10": 0.11, "optB88-vdW": 0.29, "RPBE": 0.4, "range": "0.29 eV, 118% of their mean size (0.18 eV without RPBE)", "signs": "agree"}, "in_rev-vdW-DF2": {"bonded": "B to 4 Mo; H to 1 Mo (×2)", "bonded_on_the_clean_face": "B to 4 Mo; H to 1 Mo (×2)", "bonds_to_the_slab_Å": {"B1–Mo(s)": [2.15, 2.16, 2.61, 2.71], "H2–Mo(s)": [2.1], "H3–Mo(s)": [2.14]}, "own_bonds_Å": {"B1–H2": 1.25, "B1–H3": 1.24}, "bader_charge_e": -0.73, "bader_charges_e": {"B1": 0.35, "H2": -0.54, "H3": -0.55}, "work_function_eV": {"the_layer_alone": 3.74, "with_it": 3.68}, "wavenumbers_cm-1": "200 343 441 464 499 592 1032 2157 2293", "to_the_nearest_spectators_Å": ["H3–H(l) 2.38", "H3–H(l) 2.47", "H2–H(l) 2.73"], "structure_Å": "B1 0.00 0.00 1.36; H2 0.70 0.85 1.95; H3 -0.54 -0.93 1.97; Mo(s) -0.80 -1.36 -0.11; Mo(s) -1.75 1.22 -0.15; Mo(s) 1.91 -1.27 -0.09; Mo(s) 1.00 1.23 -0.10; H(l) -1.93 -2.39 3.25; H(l) 1.05 -2.61 2.83; H(l) 1.49 3.17 3.16"}, "notes": ["Some of the clean face's values are from a cell of another width."], "run_times": ["a search for a fragment's layers with the learned potential PET-MAD (212 atoms): 4,289 s on 16 vCPUs (AMD EPYC).", "anneals by molecular dynamics, and relaxations with a learned potential, and not DFT (156 atoms): 136 s on one shared H100.", "relaxations with a learned potential, and not DFT, 2 runs (156 to 159 atoms): 1 to 3 s each on one shared H100.", "rev-vdW-DF2 relaxation of a slab in our DFT code, 9 runs (156 to 159 atoms): 498 to 889 s each on 16 vCPUs (AMD EPYC, Intel Xeon).", "a run of our DFT code that needed more memory, 3 runs (156 to 159 atoms): 304 to 425 s each on 16 vCPUs (AMD EPYC, Intel Xeon).", "rev-vdW-DF2 single point on a slab in our DFT code, with a search for lower electronic states, 3 runs (156 to 159 atoms): 282 to 485 s each on 32 vCPUs (AMD EPYC).", "a search for a fragment's poses with the learned potential PET-MAD (103 atoms): 173 s on 16 vCPUs (Intel Xeon).", "a search for a fragment's poses among spectators with the learned potential PET-MAD (159 atoms): 1,179 s on 16 vCPUs (Intel Xeon).", "r²SCAN+rVV10 single point on a slab in our DFT code, with a search for lower electronic states, 2 runs (156 to 159 atoms): 420 to 506 s each on 16 vCPUs (AMD EPYC, Intel Xeon).", "optB88-vdW single point on a slab in our DFT code, with a search for lower electronic states, 2 runs (156 to 159 atoms): 179 to 464 s each on 16 vCPUs (AMD EPYC, Intel Xeon).", "RPBE single point on a slab in our DFT code, with a search for lower electronic states, 2 runs (156 to 159 atoms): 88 to 149 s each on 16 vCPUs (AMD EPYC).", "rev-vdW-DF2 single point on a slab in our DFT code, with a search for lower electronic states (156 atoms): 78 s on 16 vCPUs (AMD EPYC).", "rev-vdW-DF2 force constants of an adsorbate by finite differences in our DFT code (159 atoms): 870 s on 16 vCPUs (AMD EPYC)."]}